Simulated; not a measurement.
{"formula": "Cu2InAlTe4", "space_group": "I-4", "property": "point defect", "of": {"defect": "Si on Al's site"}, "method": {"name": "HSE06 supercell at one k-point, with the atoms held where r²SCAN+rVV10 left them after a search in PBEsol, and corrected for its size", "program": "VASP 6.6.1, with our DFT code for the band gap and the permittivities, and pydefect 0.10.1 for the correction", "known_error": "Twenty donors' levels were 0.13 eV from measured ones on average, but the eight deeper than 0.1 eV were 0.3 off and the worst 1.2."}, "notes": ["Charges from +1 to −1 were calculated, in a supercell of 48 atoms whose images lie 11.4 Å apart. There, at one mean-value k-point, away from Γ, VASP relaxed nine defect structures with PBEsol, and then, with r²SCAN+rVV10, the best at each charge that the defect held. A relaxation stops, often at its first step in the second functional, once it is predicted to gain under 4 meV more in the first or 8 meV in the second, and that gain is counted. One that runs out of steps may have up to 50 meV left. The size correction (after Kumagai and Oba) uses a static permittivity of 11.6 to 11.9 by axis.", "Only the nearest neighbours are listed, so longer bonds may be left out.", "The remaining notes are on the crystal's structure and ground state.", "r²SCAN+rVV10 puts Cu's and Ag's filled d levels too high, so such a compound's gap is typically 0.6 to 1.1 eV too narrow, and can close.", "With spin–orbit coupling a gap in r²SCAN+rVV10 is usually too narrow, so it needn't be nearer the real one than the gap without."], "caution": "Some of these results are doubtful; see the notes after them.", "structure": {"cell": {"a": 6.106, "c": 12.182}, "sites": [["Cu", "2a", 0, 0, 0], ["Cu", "2c", 0, 0.5, 0.25], ["In", "2b", 0, 0, 0.5], ["Al", "2d", 0, 0.5, 0.75], ["Te", "8g", 0.2286, 0.2372, 0.1303]], "relaxed_in": "r²SCAN+rVV10", "starting_structure": "a calculated one, made by putting other elements into a structure from the Materials Project or the Crystallography Open Database and relaxing it with the learned potential PET-OMat"}, "values": {"host_band_gap_eV": 1.55, "stable_charges": [1, 0, -1], "transition_levels": [{"charges": "+1/0", "above_valence_band_eV": 1.21, "below_conduction_band_eV": 0.34}, {"charges": "0/-1", "above_valence_band_eV": 1.27, "below_conduction_band_eV": 0.28}]}, "ground_state": {"method": "r²SCAN+rVV10", "program": "our DFT code", "energy_above_hull_meV_per_atom": 2, "magnetic_order": "none"}, "notes_on_the_results": {"notes": ["VASP then ran HSE06 on three of the defect's structures and on the perfect cell, with the atoms held. Those are the states that were stable in r²SCAN or might become so, and the hybrid hasn't tested any other charge. The valence-band top is the perfect cell's highest level, moved by r²SCAN's step from its k-point to the true top, and the gap of 1.5 eV is HSE06's by our DFT code. These values leave out spin–orbit coupling, which narrows the ground state's gap by 0.18 eV.", "As the Fermi level rises through the gap, the defect's charge goes from +1 to 0, then −1. (+1/0) lies 1.21 eV above the valence-band top and 0.34 eV below the conduction-band bottom. (0/−1) lies 1.27 eV above the valence-band top and 0.28 eV below the conduction-band bottom.", "Counting from the valence-band top, the study from r²SCAN+rVV10's energies, in the same gap, has (+1/0) at 1.15 eV; (0/−1) at 1.22 eV.", "At a charge of +1, it has 4 Te at 2.58 Å, where Al had 4 Te at 2.64 Å. At a charge of 0, with one unpaired electron and 78% of the atoms' spin on one Si and four Te, it has 4 Te at 2.68 Å, where Al had 4 Te at 2.64 Å. At a charge of −1, it has 3 Te at 2.68 to 2.79 Å, 2 Cu at 2.83 to 2.86 Å and 1 In at 3.13 Å, where Al had 4 Te at 2.64 Å (of which 1 Te is now 4.31 Å away), and lies 1.9 Å off the site.", "The charge 0 is stable by only 0.03 eV, which is within this method's error, so it may not be stable at all."]}, "run_times": {"this_property": ["Our DFT code, r²SCAN single point, 2 runs (8 atoms): 8 s (4×4×4 k-mesh) and 15 s (200 k-points) on 4 vCPUs (AMD EPYC).", "Our DFT code, r²SCAN single point with band energies, 3 runs (8 atoms): from 12 s (4×4×4 k-mesh, bands at 23 k-points) to 22 s (4×4×4 k-mesh, bands at 62 k-points) on 4 vCPUs (AMD EPYC), summing to 46 s.", "Our DFT code, HSE06 single point with band energies (8 atoms, 75 k-points, bands at 2 k-points): 67 s on 16 vCPUs (AMD EPYC).", "Our DFT code, r²SCAN DFPT Γ-point phonons, permittivity and Born charges with their ground state (8 atoms, 5×5×5 k-mesh, 7×7×7 k-mesh for the density and further k-points of its own for the field's response): 89 s on 16 vCPUs (AMD EPYC).", "pydefect, finite-size charge corrections, 14 runs: 2 to 3 s each on 4 vCPUs, summing to 31 s.", "Its runs, timed or not, include those on the perfect crystal, and the semilocal search for the defect's structures."]}}